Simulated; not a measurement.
{"formula": "ZnAl5", "space_group": "Amm2", "property": "electric field gradients and quadrupole couplings", "method": {"name": "r²SCAN", "program": "dft", "known_error": "In our tests on 74 crystals, 83 quadrupole couplings of various elements lay typically 10% from the measured ones, and within 25% four times in five, though small ones can be far off."}, "notes": ["The gradients are for atoms at rest. Vzz is the tensor's principal value of largest size. A coupling is the size of eQVzz/h, for the isotope's tabulated quadrupole moment Q (Stone, IAEA, INDC(NDS)-0833, 2021). A site's number counts its element's sites in the structure's order."], "caution": "Some of these results are doubtful; see the notes after them.", "structure": {"cell": {"a": 4.669, "b": 2.802, "c": 14.521}, "sites": [["Zn", "2a", 0, 0, 0], ["Al", "2a", 0, 0, 0.3336], ["Al", "2a", 0, 0, 0.665], ["Al", "2b", 0.5, 0, 0.221], ["Al", "2b", 0.5, 0, 0.5536], ["Al", "2b", 0.5, 0, 0.8881]], "relaxed_in": "r²SCAN", "starting_structure": "a calculated one from the Alexandria database"}, "values": {"sites": {"Zn": {"Vzz_1e21_V_per_m2": -0.88, "asymmetry": 0.51, "isotope": "67Zn", "quadrupole_coupling_size_MHz": 2.58, "highest_NQR_line_MHz": 0.741}, "Al1": {"Vzz_1e21_V_per_m2": 0.47, "asymmetry": 0.05, "Vzz_axis": "along c", "isotope": "27Al", "quadrupole_coupling_size_MHz": 1.67, "highest_NQR_line_MHz": 0.501}, "Al2": {"Vzz_1e21_V_per_m2": 0.16, "asymmetry": 0.15, "Vzz_axis": "along c", "isotope": "27Al", "quadrupole_coupling_size_MHz": 0.566, "highest_NQR_line_MHz": 0.169}, "Al3": {"Vzz_1e21_V_per_m2": 0.08, "asymmetry": 0.35, "Vzz_axis": "along a", "isotope": "27Al", "quadrupole_coupling_size_MHz": 0.296, "highest_NQR_line_MHz": 0.087}, "Al4": {"Vzz_1e21_V_per_m2": 0.88, "asymmetry": 0.34, "Vzz_axis": "along a", "isotope": "27Al", "quadrupole_coupling_size_MHz": 3.14, "highest_NQR_line_MHz": 0.921}, "Al5": {"Vzz_1e21_V_per_m2": 0.57, "asymmetry": 0.44, "Vzz_axis": "along a", "isotope": "27Al", "quadrupole_coupling_size_MHz": 2.02, "highest_NQR_line_MHz": 0.586}}}, "ground_state": {"method": "r²SCAN", "program": "dft", "energy_above_hull_meV_per_atom": 60, "magnetic_order": "none"}, "notes_on_the_results": {"notes": ["At Al2, a coarser mesh of k-points changes the gradient by 9%.", "At Al3, a coarser mesh of k-points changes the gradient by 25%.", "By Löwdin's projections, Al1's p orbital along the axis of Vzz holds 0.78 electrons, and the two across it 0.70 each on average; Al4's p orbital along the axis of Vzz holds 0.85 electrons, and the two across it 0.73 each on average; Al5's p orbital along the axis of Vzz holds 0.76 electrons, and the two across it 0.73 each on average. These counts move charge from anions to cations, so they compare only between sites with like neighbours, and to about 0.03 electron. In our tests an imbalance of under 0.2 electron followed the gradient poorly.", "At Zn, a coarser mesh of k-points may change the gradient by up to a quarter, or by 0.04 × 10²¹ V/m² where it is small.", "The remaining notes are on the crystal's structure and ground state.", "Another structure of this formula, one from Alexandria in space group P4/mmm, lies 44 meV per atom below the crystal."]}, "run_times": {"this_property": ["r²SCAN single point with electric field gradients (6 atoms, 4,160 k-points): 19 s on 16 vCPUs (Intel Xeon).", "r²SCAN single point with electric field gradients (6 atoms, 2,000 k-points): 60 s on 4 vCPUs (Intel Xeon).", "r²SCAN single point (6 atoms, 972 k-points): 38 s on 4 vCPUs (Intel Xeon).", "Together these used 12 vCPU-minutes."]}}